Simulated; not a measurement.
{"formula": "Bi4V2O11", "space_group": "Cm", "property": "dielectric response", "method": {"name": "r²SCAN perturbation theory, at 0 K", "program": "dft", "known_error": "In our tests of r²SCAN on salts of Pb or Bi, without spin–orbit coupling, the static permittivity was typically 17% from the measured one and up to 68% (12 crystals), and no electronic permittivity under 10 was compared with a measurement."}, "notes": ["r²SCAN can greatly overstate the polar distortion of a salt of Pb or Bi, and the frequencies and the static permittivity may then be well off.", "The indices and the reflectance, at normal incidence, hold well below the gap and above the vibrations, and the polarisability is by Clausius and Mossotti's relation. A single permittivity is a mean over directions, and the single index and the reflectance follow from the mean electronic permittivity. The principal indices are listed lowest first, and the birefringence is their spread.", "Tensors have x along a and y in the plane of a and b, and a Born tensor is that of the atom at its site's listed position, with a row for each direction of the field. An element's sites are numbered in the structure's order.", "The listed frequencies are harmonic, at Γ and transverse, with each degenerate set given once. Stability away from Γ wasn't calculated.", "The static permittivity is for a cell that keeps its shape, so it leaves out any part from a piezoelectric strain.", "The remaining notes are on the crystal's structure and ground state.", "With spin–orbit coupling a gap in r²SCAN is usually too narrow, so it needn't be nearer the real one than the gap without."], "caution": "Some of these results are doubtful; see the notes after them.", "structure": {"cell": {"a": 6.054, "b": 14.491, "c": 5.967, "beta": 101.22}, "sites": [["Bi", "4b", 0, 0.1653, 0], ["Bi", "4b", -0.0071, 0.3308, 0.5028], ["V", "2a", 0.4486, 0, 1.0067], ["V", "2a", 0.9811, 0, 0.5337], ["O", "2a", 0.0846, 0, 0.2999], ["O", "2a", 0.2053, 0, 0.7801], ["O", "2a", 0.6775, 0, 0.899], ["O", "4b", 0.2113, 0.2482, 0.8309], ["O", "4b", 0.1438, 0.234, 0.3171], ["O", "4b", 0.3372, 0.3993, 0.5449], ["O", "4b", 0.4376, 0.0995, 0.1566]], "relaxed_in": "r²SCAN", "starting_structure": "a calculated one from the Materials Project"}, "values": {"static_permittivity": 24.9, "electronic_permittivity": 5.14, "ionic_permittivity": 19.8, "refractive_index": 2.27, "principal_refractive_indices": [2.219, 2.261, 2.32], "birefringence": 0.101, "reflectance_below_the_gap": 0.15, "electronic_polarisability_Å3_per_formula_unit": 35.5, "static_permittivity_tensor": [[24.6, 0, 12.7], [0, 22.4, 0], [12.7, 0, 27.8]], "electronic_permittivity_tensor": [[5.12, 0, 0.23], [0, 5.11, 0], [0.23, 0, 5.19]], "born_charges_e": [{"site": "Bi1", "mean": 4.14, "tensor": [[4.26, 0.47, 0.5], [0.1, 3.79, -0.08], [0.39, -0.55, 4.37]]}, {"site": "Bi2", "mean": 4.76, "tensor": [[4.87, 0.05, 0.54], [0.79, 4.3, -0.49], [0.63, -0.06, 5.1]]}, {"site": "V1", "mean": 4.39, "tensor": [[4.18, 0, -0.19], [0, 4.82, 0], [-0.04, 0, 4.16]]}, {"site": "V2", "mean": 4.38, "tensor": [[4.04, 0, 0.08], [0, 4.9, 0], [-0.14, 0, 4.2]]}, {"site": "O1", "mean": -1.81, "tensor": [[-1.62, 0, 1.12], [0, -1.13, 0], [1.16, 0, -2.68]]}, {"site": "O2", "mean": -2.59, "tensor": [[-2.87, 0, -2.34], [0, -1.07, 0], [-2.33, 0, -3.81]]}, {"site": "O3", "mean": -1.81, "tensor": [[-3.03, 0, 0.9], [0, -1.05, 0], [0.84, 0, -1.35]]}, {"site": "O4", "mean": -2.65, "tensor": [[-3.14, -1.27, -0.13], [-0.58, -2.14, 0.49], [-0.18, 0.56, -2.66]]}, {"site": "O5", "mean": -2.59, "tensor": [[-2.42, 0.7, -0.43], [1.0, -2.3, -0.81], [-0.33, -0.95, -3.06]]}, {"site": "O6", "mean": -2.47, "tensor": [[-2.64, -1.54, -0.09], [-2.14, -3.46, 0.37], [-0.43, 0.06, -1.31]]}, {"site": "O7", "mean": -2.47, "tensor": [[-1.27, 0.37, -0.17], [0.8, -3.42, -2.09], [0.17, -1.48, -2.71]]}], "infrared_active_frequencies_cm-1": [17, 52, 56, 72, 72, 80, 80, 95, 99, 104, 112, 135, 139, 142, 153, 155, 158, 186, 188, 192, 218, 229, 261, 265, 285, 290, 311, 316, 321, 323, 340, 342, 364, 378, 386, 424, 446, 477, 517, 568, 580, 750, 786, 833, 857, 881, 937, 957], "permittivity_that_each_adds": [0.03, 1.54, 0.31, 0.0, 3.33, 0.0, 1.16, 2.13, 3.48, 0.0, 0.12, 0.42, 0.28, 0.0, 0.01, 0.03, 1.1, 0.12, 0.59, 1.07, 0.16, 0.06, 0.0, 0.05, 0.3, 0.53, 0.15, 0.01, 0.04, 0.1, 0.34, 0.15, 0.05, 0.0, 0.04, 0.03, 0.53, 0.01, 0.03, 0.12, 0.44, 0.36, 0.01, 0.29, 0.19, 0.02, 0.05, 0.0], "other_optical_frequencies_cm-1": [], "highest_polar_longitudinal_frequency_cm-1": 971}, "measured": ["Measured on Bi2VO5.5 (alloy): refractive index 2.4 (film, at 532 nm).", "Measured on Bi2VO5.5 (alloy): refractive index 2.42 (visible range, exact wavelength not stated; sol-gel film annealed at 650 C, spectroscopic ellipsometry).", "Measured on Bi4V2O11 (phase not stated): static permittivity 63 (made by combustion synthesis).", "Measured on Bi4V2O11 (phase not stated): static permittivity 63 (combustion-synthesised material)."], "ground_state": {"method": "r²SCAN", "program": "dft", "energy_above_hull_meV_per_atom": 39, "magnetic_order": "none"}, "notes_on_the_results": {"notes": ["Of the 19.8 that the ions add to the mean permittivity, 3.48 comes from the vibration at 99 cm⁻¹ (kinetic energy 48% O, 36% Bi and 16% V), 3.33 from that at 72 cm⁻¹ (52% Bi, 34% O and 14% V) and 2.13 from that at 95 cm⁻¹ (61% Bi, 24% O and 15% V). The lowest vibration that adds 0.1 or more is at 52 cm⁻¹ (80% Bi and 15% O), and adds 1.54. The polar vibrations' mean frequency, weighted by what each adds and taken over inverse squares, is 94 cm⁻¹.", "The lowest optical vibration's kinetic energy is 63% O and 27% Bi, and the highest one's 85% O and 15% V.", "The lowest frequency is too near zero to tell whether the crystal would distort, since for such a vibration a real one under 20 cm⁻¹ can't be told from an imaginary one.", "The stiffness against its softest strain is too small, or too uncertain, to tell whether the structure is mechanically stable.", "The remaining notes are on the crystal's structure and ground state.", "The crystal's relaxation moved far from the starting structure.", "Such an estimate is often off by about 10 meV per atom. The estimate rests on a structure that a learned potential relaxed, and DFT didn't.", "Another structure of this formula, one from the Materials Project in space group P2_1/c, lies 34 meV per atom below the crystal.", "Without spin–orbit coupling, a wide gap in r²SCAN of an oxide of Bi is typically within about 10% of the measured edge of absorption."]}, "run_times": {"this_property": ["r²SCAN DFPT Γ-point phonons, permittivity and Born charges with their ground state (17 atoms, 60 k-points, further k-points of its own for the field's response): 78 s on 16 vCPUs (AMD EPYC)."]}}